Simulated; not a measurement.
{"formula": "Rb6CuSi2O8", "space_group": "P-1", "property": "Bader charges", "method": {"name": "r²SCAN+U (U = 3 eV on Cu), with Bader's analysis of the density", "program": "our DFT code", "known_error": "In our tests on over 100 crystals, our DFT code's and VASP's mean charges of an element differed by 0.01 e in the median, and by about 0.3 e at most, in perchlorates, where our DFT code's match a calculation with all the electrons."}, "notes": ["Sites are numbered by element in the order of the structure's list, and are given only where an element's atoms differ by 0.05 e or more.", "A Bader charge is not an oxidation state: in a salt it's usually smaller, and in an alloy it also counts how the atoms share the space.", "Our own script averages the atoms' charges, and gives any maximum of the density on a bond between two like atoms of a non-metal or metalloid to those atoms.", "The remaining notes are on the crystal's structure and ground state.", "In our tests on ten oxides and oxychlorides of divalent Cu, the gap in r²SCAN with a U missed measured ones by 0.4 eV on average, and was from 1.0 too narrow to 0.4 too wide.", "r²SCAN+U can choose the wrong magnetic order, or give one to a crystal that really has none."], "values": {"mean_charges_e": {"Rb": 0.85, "Cu": 1.04, "Si": 3.27, "O": -1.58}, "charges_of_unlike_sites_e": {"O1": -1.52, "O2": -1.65, "O3": -1.52, "O4": -1.65}, "mean_basin_volumes_Å3": {"Rb": 25.9, "Cu": 13.3, "Si": 2.9, "O": 18.1}}, "structure": {"cell": {"a": 6.457, "b": 6.901, "c": 7.76, "alpha": 84.72, "beta": 87.33, "gamma": 69.86}, "sites": [["Rb", "2i", 0.1999, 0.198, 0.5212], ["Rb", "2i", 0.2755, 0.3072, 0.0482], ["Rb", "2i", 0.3444, 0.6696, 0.3349], ["Cu", "1a", 0, 0, 0], ["Si", "2i", 0.2172, 0.7477, 0.7718], ["O", "2i", 0.0095, 0.0416, 0.2465], ["O", "2i", 0.1714, 0.5466, 0.7118], ["O", "2i", 0.2445, 0.7361, 0.9861], ["O", "2i", 0.4281, 0.7827, 0.6693]], "relaxed_in": "r²SCAN+U (U = 3 eV on Cu)", "starting_structure": "a guess, made by putting other elements into another crystal's structure, and relaxing or resizing it with learned potentials"}, "ground_state": {"method": "r²SCAN+U", "program": "our DFT code", "energy_above_hull_meV_per_atom": 0, "magnetic_order": "antiferromagnetic"}, "run_times": {"this_property": ["Our DFT code, r²SCAN+U single point with Bader charges (34 atoms, 72 k-points, spin-polarised): 46 s on 16 vCPUs (AMD EPYC)."]}}